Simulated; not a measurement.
{"material": "Fm-3m LaSb(100) on P6₃/mmc Zr₂InN(0001)", "family": "joints between two conductors", "design": {"substrate": "Zr2InN", "film": "LaSb", "fit": 1}, "method": "One abrupt interface between two stoichiometric slabs in vacuum, at 0 K, with the film strained to the substrate. Indices are on the axes of each space group's standard setting. Each crystal was relaxed beforehand in r²SCAN+rVV10 in VASP. The learned potential PET-MAD ranked its faces and endings, and with D3 chose the arrangement, and but for magnetic metals and some other magnets set the film's thinning and inner displacements and each slab's far face, which DFT holds as they are. r²SCAN+rVV10 in our DFT code (PAW, 480 eV, dipole correction) relaxed up to 6 Å on each side of the interface, and the same atoms of each slab alone, for up to three pairs of endings. The values are those of the pair with the highest work of separation less the cost of its two cuts, which is the potential's less what the bare slabs gain in DFT.", "check_against_measurements": {"summary": "The works were compared with published values for 30 pairs. The 6 pairs of solid elements, whose values rest on estimated surface energies, were 0.27 J/m² off (root mean square), but the 24 of a metal on a carbide, nitride or boride, mostly measured as liquid drops and then raised by 28% (the median by which the solid metals' calculated surface energies exceed their liquids' measured surface tensions), were 1.3 J/m² too high on average, and their differences hardly beat predicting none (1.15 against 1.26 J/m²). The work functions of 41 faces, nearly all of elements, were 0.31 eV off, and 0.11 eV too low on average. Works between other compounds, and the distance, are unchecked. About a fifth of the library was added after this comparison: most of its magnets, ordered alloys and semimetals, every crystal of over 24 atoms, and those with Pr, Nd or a noble gas.", "properties": {"work of separation": {"bar": "missed, with an error in a change of 1.18 J/m², against a bar of 0.45 and 1.44 for predicting no change", "least_change_taken_as_resolved": "1.45 J/m²"}, "contact potential": {"bar": "missed, with an error in a change of 0.41 eV, against a bar of 0.30 and 0.82 for predicting no change", "least_change_taken_as_resolved": "0.45 eV"}}}, "warnings": ["Nothing tests how far the two crystals would react in time, or whether this interface could be grown. Other faces, endings or oxygen contents can give very different values."], "caution": "Some of these results are doubtful; see the notes after them.", "substrate": {"formula": "Zr2InN", "space_group": "P6_3/mmc", "lattice_lengths_A": [3.285, 3.285, 14.876], "face": "(0001)", "cells_in_the_ending": 1, "outer_planes_before_relaxing": "Zr, N at 1.3 Å, Zr at 2.5 Å", "on_the_relaxed_bare_face": "each element's outermost atom lies at a depth of 0.0 Å for Zr, 1.2 Å for N and 4.9 Å for In", "bare_work_function_eV": 4.58}, "film": {"formula": "LaSb", "space_group": "Fm-3m", "lattice_lengths_A": [6.539, 6.539, 6.539], "face": "(100)", "cells_in_the_ending": 1, "outer_planes_before_relaxing": "LaSb, LaSb at 3.3 Å", "on_the_relaxed_bare_face": "each element's outermost atom lies at a depth of 0.0 Å for Sb and 0.1 Å for La", "note": "The lattice lengths are the unstrained crystal's, and the bare levels the strained film's.", "bare_work_function_eV": 3.98}, "fit": "5 cells of LaSb(100) on 12 of Zr₂InN(0001), with [001] along [11-20], in 112.2 Å² and 136 atoms; the film is strained by +4.4% and +0.5% in the plane and −0.4% along its normal", "values": {"work_of_separation_J_per_m2": 2.13, "shortest_distance_across_A": 2.86, "contact_potential_eV": -0.6}, "standard_errors": {"contact_potential_eV": 0.11}, "definitions": {"work_of_separation_J_per_m2": "The energy to part the interface into two relaxed slabs, with the film still strained.", "shortest_distance_across_A": "The shortest distance between an atom of the substrate and one of the film.", "contact_potential_eV": "The film's work function less the substrate's, on the bare faces that join.", "standard_errors": "Rough allowances for tied endings, a field in a slab, charge in r²SCAN's bands or a semimetal's gap on the k-mesh. They aren't statistical, and leave out the method's own error."}, "search": ["the learned potential PET-MAD, with D3's dispersion, relaxed 32 placings of 2 pairs of endings, and has a work of separation of 1.96 J/m² for this one", "Zr₂InN ends, before relaxing and in one cell of its face, in Zr, N at 1.3 Å, Zr at 2.5 Å", "LaSb ends, before relaxing and in one cell of its face, in LaSb, LaSb at 3.3 Å"], "other_endings": ["in the same DFT with Zr₂InN ending in In, Zr at 2.5 Å, which ranks 0.98 J/m² behind: contact potential −0.06 eV and work of separation 1.17 J/m², with a bare work function of 4.04 eV for Zr₂InN and Sb–In nearest across (its joined cell's furthest atom, of La, moved 0.18 Å)"], "bonding": "shortest distance across 2.86 Å (Sb–Zr, the film's atom first); contacts within 1.17 times their covalent radii and 0.7 Å of both atoms' shortest: Sb–Zr 10.7 per nm² at 2.86–3.38 Å, La–Zr 8.9 per nm² at 3.09–3.70 Å", "structure": {"cell_A": [[6.571, 0.0, 0.0], [-3.285, 17.071, 0.0], [0.0, 0.0, 38.4]], "symbols": "In Zr N Zr In Zr N Zr In Zr N Zr In Zr N Zr In Zr N Zr In Zr N Zr In Zr N Zr In Zr N Zr In Zr N Zr In Zr N Zr In Zr N Zr In Zr N Zr In Zr N Zr In Zr N Zr In Zr N Zr In Zr N Zr In Zr N Zr In Zr N Zr In Zr N Zr In Zr N Zr In Zr N Zr In Zr N Zr In Zr N Zr In Zr N Zr La Sb La Sb La Sb La Sb La Sb La Sb La Sb La Sb La Sb La Sb La Sb La Sb La Sb La Sb La Sb La Sb La Sb La Sb La Sb La Sb", "substrate_atoms": 96, "positions_from_the_learned_potential_A": [[-0.0, 1.89, 6.73], [1.64, 0.95, 9.22], [3.28, 17.07, 10.44], [-0.0, 1.9, 11.72], [1.64, 0.95, 14.18], [0.01, 1.85, 16.64], [0.01, 0.02, 17.97], [1.65, 1.0, 19.25], [3.28, 1.89, 6.73], [4.93, 0.95, 9.22], [-0.0, 17.07, 10.44], [3.29, 1.9, 11.72], [4.93, 0.95, 14.18], [3.29, 1.87, 16.65], [3.29, 0.01, 17.92], [4.93, 1.0, 19.25], [1.64, 4.73, 6.73], [3.28, 3.79, 9.22], [1.64, 2.84, 10.44], [1.64, 4.74, 11.72], [3.29, 3.79, 14.18], [1.65, 4.72, 16.59], [1.68, 2.82, 17.87], [3.29, 3.86, 19.1], [-0.0, 7.58, 6.73], [1.64, 6.64, 9.22], [-0.0, 5.69, 10.44], [-0.0, 7.59, 11.72], [1.64, 6.64, 14.18], [0.0, 7.58, 16.58], [0.01, 5.72, 17.8], [1.66, 6.62, 19.06], [-1.65, 10.42, 6.73], [-0.0, 9.48, 9.22], [4.93, 8.54, 10.44], [-1.64, 10.43, 11.72], [-0.0, 9.48, 14.18], [-1.66, 10.46, 16.63], [4.91, 8.51, 17.81], [0.0, 9.46, 18.93], [4.92, 4.73, 6.73], [-0.0, 3.79, 9.22], [4.93, 2.84, 10.44], [4.93, 4.74, 11.72], [-0.0, 3.79, 14.18], [4.93, 4.72, 16.59], [4.9, 2.82, 17.87], [0.0, 3.82, 18.93], [3.28, 7.58, 6.73], [4.93, 6.64, 9.22], [3.28, 5.69, 10.44], [3.29, 7.59, 11.72], [4.93, 6.64, 14.18], [3.29, 7.6, 16.57], [3.29, 5.71, 17.76], [4.91, 6.62, 19.06], [1.64, 10.42, 6.73], [3.28, 9.48, 9.22], [1.64, 8.54, 10.44], [1.64, 10.43, 11.72], [3.29, 9.48, 14.18], [1.67, 10.46, 16.63], [1.67, 8.51, 17.81], [3.29, 9.39, 19.13], [-0.0, 13.27, 6.73], [1.64, 12.33, 9.22], [-0.0, 11.38, 10.44], [-0.0, 13.28, 11.72], [1.64, 12.33, 14.18], [0.0, 13.27, 16.67], [0.01, 11.41, 17.88], [1.66, 12.26, 19.23], [-1.65, 16.11, 6.73], [-0.0, 15.17, 9.22], [-1.64, 14.23, 10.44], [-1.64, 16.12, 11.72], [-0.0, 15.17, 14.18], [-1.64, 16.12, 16.68], [-1.64, 14.19, 17.97], [0.0, 15.16, 19.14], [3.28, 13.27, 6.73], [-1.65, 12.33, 9.22], [3.28, 11.38, 10.44], [3.29, 13.28, 11.72], [-1.64, 12.33, 14.18], [3.29, 13.29, 16.68], [3.29, 11.36, 17.95], [-1.65, 12.26, 19.24], [1.64, 16.11, 6.73], [3.28, 15.17, 9.22], [1.64, 14.23, 10.44], [1.64, 16.12, 11.72], [3.29, 15.17, 14.18], [1.66, 16.12, 16.68], [1.65, 14.19, 17.97], [3.29, 15.19, 19.17], [0.01, 6.62, 31.5], [3.29, 6.62, 31.67], [3.29, 6.62, 28.42], [-0.0, 6.62, 28.37], [0.01, 6.63, 25.13], [3.29, 6.62, 25.18], [3.29, 6.77, 22.08], [0.0, 6.65, 21.64], [0.01, 13.45, 31.5], [3.29, 13.45, 31.67], [3.29, 13.45, 28.42], [-0.0, 13.45, 28.37], [0.0, 13.42, 25.2], [3.29, 13.48, 25.25], [3.29, 13.69, 22.2], [0.01, 13.32, 21.61], [3.29, 10.04, 31.5], [0.01, 10.04, 31.67], [0.01, 10.04, 28.42], [3.29, 10.04, 28.37], [3.3, 10.1, 25.13], [0.01, 10.06, 25.14], [0.02, 9.99, 22.01], [3.3, 10.49, 21.79], [3.29, 3.21, 31.5], [0.01, 3.21, 31.67], [0.01, 3.21, 28.42], [3.29, 3.21, 28.37], [3.29, 3.15, 25.12], [0.01, 3.21, 25.12], [0.01, 3.27, 21.98], [3.29, 2.63, 21.68], [3.29, 16.87, 31.5], [0.01, 16.87, 31.67], [0.01, 16.87, 28.42], [3.29, 16.87, 28.37], [3.29, 16.9, 25.19], [0.0, 16.87, 25.26], [0.0, 16.55, 22.22], [3.29, 16.97, 21.68]], "relaxed_positions_A": [[-0.0, 1.89, 6.73], [1.64, 0.95, 9.22], [3.28, 17.07, 10.44], [0.0, 1.9, 11.72], [1.64, 0.95, 14.18], [0.0, 1.86, 16.66], [0.0, 0.04, 17.96], [1.63, 1.0, 19.27], [3.28, 1.89, 6.73], [4.93, 0.95, 9.22], [-0.0, 17.07, 10.44], [3.29, 1.9, 11.72], [4.93, 0.95, 14.18], [3.29, 1.88, 16.69], [3.29, 0.02, 17.91], [4.94, 1.0, 19.27], [1.64, 4.73, 6.73], [3.28, 3.79, 9.22], [1.64, 2.84, 10.44], [1.64, 4.74, 11.72], [3.29, 3.79, 14.18], [1.64, 4.73, 16.61], [1.66, 2.83, 17.88], [3.29, 3.87, 19.12], [-0.0, 7.58, 6.73], [1.64, 6.64, 9.22], [-0.0, 5.69, 10.44], [0.0, 7.59, 11.72], [1.64, 6.64, 14.18], [0.0, 7.59, 16.59], [-0.0, 5.72, 17.81], [1.66, 6.64, 19.06], [-1.65, 10.42, 6.73], [-0.0, 9.48, 9.22], [4.93, 8.54, 10.44], [-1.64, 10.43, 11.72], [0.0, 9.48, 14.18], [-1.66, 10.45, 16.65], [4.92, 8.53, 17.83], [0.0, 9.46, 19.01], [4.92, 4.73, 6.73], [-0.0, 3.79, 9.22], [4.93, 2.84, 10.44], [4.93, 4.74, 11.72], [0.0, 3.79, 14.18], [4.93, 4.73, 16.61], [4.91, 2.83, 17.88], [0.0, 3.83, 18.99], [3.28, 7.58, 6.73], [4.93, 6.64, 9.22], [3.28, 5.69, 10.44], [3.29, 7.59, 11.72], [4.93, 6.64, 14.18], [3.28, 7.6, 16.61], [3.29, 5.71, 17.78], [4.92, 6.64, 19.06], [1.64, 10.42, 6.73], [3.28, 9.48, 9.22], [1.64, 8.54, 10.44], [1.64, 10.43, 11.72], [3.29, 9.48, 14.18], [1.66, 10.45, 16.65], [1.65, 8.53, 17.83], [3.29, 9.43, 19.17], [-0.0, 13.27, 6.73], [1.64, 12.33, 9.22], [-0.0, 11.38, 10.44], [0.0, 13.28, 11.72], [1.64, 12.33, 14.18], [0.0, 13.28, 16.69], [0.0, 11.38, 17.88], [1.65, 12.27, 19.25], [-1.65, 16.11, 6.73], [-0.0, 15.17, 9.22], [-1.64, 14.23, 10.44], [-1.64, 16.12, 11.72], [0.0, 15.17, 14.18], [-1.65, 16.13, 16.7], [-1.65, 14.2, 17.96], [0.0, 15.16, 19.13], [3.28, 13.27, 6.73], [-1.65, 12.33, 9.22], [3.28, 11.38, 10.44], [3.29, 13.28, 11.72], [-1.64, 12.33, 14.18], [3.29, 13.28, 16.7], [3.29, 11.37, 17.96], [-1.65, 12.27, 19.25], [1.64, 16.11, 6.73], [3.28, 15.17, 9.22], [1.64, 14.23, 10.44], [1.64, 16.12, 11.72], [3.29, 15.17, 14.18], [1.65, 16.13, 16.7], [1.65, 14.2, 17.96], [3.29, 15.2, 19.17], [0.01, 6.63, 31.56], [3.29, 6.63, 31.73], [3.29, 6.63, 28.48], [0.0, 6.63, 28.42], [0.0, 6.64, 25.15], [3.29, 6.62, 25.22], [3.29, 6.78, 22.06], [0.0, 6.67, 21.63], [0.01, 13.46, 31.56], [3.29, 13.46, 31.73], [3.29, 13.46, 28.48], [0.0, 13.46, 28.42], [0.0, 13.43, 25.24], [3.29, 13.48, 25.33], [3.29, 13.6, 22.25], [0.0, 13.35, 21.62], [3.29, 10.05, 31.56], [0.01, 10.04, 31.73], [0.01, 10.04, 28.48], [3.29, 10.04, 28.42], [3.29, 10.07, 25.18], [0.0, 10.08, 25.22], [0.0, 10.04, 22.05], [3.29, 10.39, 21.9], [3.29, 3.22, 31.56], [0.01, 3.22, 31.73], [0.01, 3.22, 28.48], [3.29, 3.21, 28.42], [3.29, 3.18, 25.16], [0.01, 3.21, 25.19], [0.01, 3.25, 22.03], [3.29, 2.65, 21.71], [3.29, 16.87, 31.56], [0.01, 16.87, 31.73], [0.01, 16.87, 28.48], [3.29, 16.87, 28.42], [3.29, 16.89, 25.21], [0.01, 16.87, 25.31], [0.0, 16.58, 22.23], [3.29, 16.9, 21.71]], "largest_force_eV_per_A": 0.07}, "notes_on_the_results": {"warnings": ["LaSb has few states at its Fermi level, which its faces, strain or doping can therefore move, and it's calculated without spin–orbit coupling. On this k-mesh its slab shows a gap of 0.23 eV, within which that level is unsure, and the standard errors allow half of it."]}, "run_times": ["structure search with the learned potential PET-MAD and D3 (136 atoms): 97 s on 16 vCPUs (Intel Xeon).", "r²SCAN+rVV10 relaxation of a slab in our DFT code, 5 runs (40 to 136 atoms): 48 to 691 s each on 16 vCPUs (AMD EPYC, Intel Xeon).", "r²SCAN+rVV10 single point of a slab in our DFT code, 4 runs (96 to 136 atoms): 70 to 465 s each on 60 vCPUs (AMD EPYC, Intel Xeon).", "r²SCAN+rVV10 single point of a slab in our DFT code (40 atoms): 216 s on 16 vCPUs (AMD EPYC)."]}